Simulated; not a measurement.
{"formula": "Rh8Pt3", "space_group": "C2/m", "property": "optical response and colour of a metal", "method": {"name": "r²SCAN", "program": "dft", "known_error": "In our tests on 21 metals, its reflectance near 633 nm missed the measured one by 4 percentage points in the median, but by 19 to 28 in copper, TiN and AuAl₂, and in an earlier test by 38 in VN."}, "notes": ["The spectrum is that of independent particles, without local fields or spin–orbit coupling. The free electrons' damping isn't calculated, but taken as 0.1 eV. The transitions between bands are smeared by 0.1 eV, and their lifetimes, which would smooth peaks and dips, are left out.", "A reflectance is a flat surface's at normal incidence, and the colour is that of its mirror reflection in daylight. They and ε are means over polarisations. The film is free-standing and has that mean ε, and the sunlight is AM1.5G. The sphere is far smaller than the wavelength, and a value for a range is a mean over photon energy. The dip is the lowest clear local minimum from 390 to 750 nm, and its place is only rough.", "The lowest plasmon is taken as the first energy at which ε₁ rises through zero with an ε₂ under 2, or under 5 if that zero is sharp. The strongest peak of energy loss can lie far higher. Over 8 eV ε₁ often grazes zero, so the plasmon can be many eV wide, and another zero could have counted. Its energy hasn't been tested against measurement."], "structure": {"cell": {"a": 8.588, "b": 3.835, "c": 9.79, "beta": 105.25}, "sites": [["Rh", "4i", 0.1813, 0, 0.2724], ["Rh", "4i", 0.2721, 0, 0.9083], ["Rh", "4i", 0.3616, 0, 0.5452], ["Rh", "4i", 0.454, 0, 0.1805], ["Pt", "2a", 0, 0, 0], ["Pt", "4i", 0.0909, 0, 0.6379]], "relaxed_in": "r²SCAN", "starting_structure": "a guess, made by putting other elements into another crystal's structure, and relaxing or resizing it with learned potentials"}, "values": {"unscreened_plasma_energy_of_free_electrons_eV": 7.99, "least_unscreened_plasma_energy_over_polarisations_eV": 7.73, "polarisation_of_plasmon_and_onset": "none, as they are those of the mean ε", "lowest_plasmon_eV": 8.54, "interband_onset_eV": null, "reflectance_percent": {"450 nm": 77, "550 nm": 81, "633 nm": 82, "650 nm": 82}, "permittivity_at_633_nm": {"ε1": -35, "ε2": 30}, "dip_in_reflectance": {"wavelength_nm": 400, "reflectance_percent": 75}, "interband_ε2": {"0.5 eV": 115, "0.75 eV": 71, "1 eV": 58, "1.25 eV": 49, "1.5 eV": 42, "2 eV": 28, "3 eV": 15, "5 eV": 3.9}, "plasmonic_quality_−ε1/ε2_at_633_nm": 1.2, "colour_CIELAB": {"L*": 92, "a*": 0, "b*": 3, "C*": 3}, "sunlight_absorbed_by_an_opaque_piece_percent": 16, "daylight_through_a_10_nm_film_percent": 11, "width_of_hyperbolic_range_eV": 0.0, "absorption_of_a_small_sphere_in_water_um2_per_um3": {"400 to 700 nm": 6.8, "700 to 1350 nm": 1.5}, "mean_interband_ε2_from_800_to_2500_nm": 62}, "ground_state": {"method": "r²SCAN", "program": "dft", "energy_above_hull_meV_per_atom": 0, "magnetic_order": "none"}, "notes_on_the_results": {"notes": ["The free electrons' plasma energy is 7.99 eV (8.2 along c, 8.0 along b and 7.7 perpendicular to the bc plane). With the transitions between bands, the lowest plasmon lies at 8.54 eV, where the mean ε₁ rises through zero and ε₂, with the free electrons' part, is 1.9.", "The mean ε₂ of the transitions between bands is already over 1 at 0.3 eV, the lowest energy that is looked at, so no onset is given. A clear window, in which it stays under 1 just above the plasmon, is looked for only where the plasmon lies under 5 eV.", "The absorption of a small sphere of it in water has no strong, clear peak between 0.5 and 5 eV, but rises to 106 μm² per μm³ by 5 eV. The sphere's plasmon needs ε₁ near −3.5 and a small ε₂."]}, "run_times": {"this_property": ["r²SCAN single point with independent-particle optics (11 atoms, 432 k-points, 202 bands, k·p interpolation between the k-points): 1.8 min on 16 vCPUs (AMD EPYC)."]}}